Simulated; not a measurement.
{"formula": "Y2Zn2Ga", "space_group": "C2/m", "property": "electric field gradients and quadrupole couplings", "method": {"name": "r²SCAN", "program": "dft", "known_error": "In our tests on 74 crystals, 83 quadrupole couplings of various elements lay typically 10% from the measured ones, and within 25% four times in five, though small ones can be far off."}, "notes": ["The gradients are for atoms at rest. Vzz is the tensor's principal value of largest size. A coupling is the size of eQVzz/h, for the isotope's tabulated quadrupole moment Q (Stone, IAEA, INDC(NDS)-0833, 2021). A site's number counts its element's sites in the structure's order."], "caution": "Some of these results are doubtful; see the notes after them.", "structure": {"cell": {"a": 10.54, "b": 4.327, "c": 10.562, "beta": 117.61}, "sites": [["Y", "4i", 0.0198, 0, 0.3368], ["Y", "4i", 0.1913, 0, 0.1039], ["Zn", "4i", 0.3601, 0, 0.4407], ["Zn", "4i", 0.4827, 0, 0.1149], ["Ga", "4i", 0.2739, 0, 0.661]], "relaxed_in": "r²SCAN", "starting_structure": "a calculated one from the Alexandria database"}, "values": {"sites": {"Y1": {"Vzz_1e21_V_per_m2": 3.01, "asymmetry": 0.49}, "Y2": {"Vzz_1e21_V_per_m2": -2.13, "asymmetry": 0.31}, "Zn1": {"Vzz_1e21_V_per_m2": 3.42, "asymmetry": 0.2, "isotope": "67Zn", "quadrupole_coupling_size_MHz": 10.1, "highest_NQR_line_MHz": 3.0}, "Zn2": {"Vzz_1e21_V_per_m2": -0.86, "asymmetry": 0.9, "isotope": "67Zn", "quadrupole_coupling_size_MHz": 2.52, "highest_NQR_line_MHz": 0.678}, "Ga": {"Vzz_1e21_V_per_m2": 4.65, "asymmetry": 0.09, "Vzz_axis": "along c", "isotope": "69Ga", "quadrupole_coupling_size_MHz": 19.2, "highest_NQR_line_MHz": 9.64}}}, "ground_state": {"method": "r²SCAN", "program": "dft", "energy_above_hull_meV_per_atom": 53, "magnetic_order": "none"}, "notes_on_the_results": {"notes": ["By Löwdin's projections, Ga's p orbital along the axis of Vzz holds 1.01 electrons, and the two across it 1.09 each on average. These counts move charge from anions to cations, so they compare only between sites with like neighbours, and to about 0.03 electron. In our tests an imbalance of under 0.2 electron followed the gradient poorly.", "At Y1, Y2, Zn1 and Zn2, a coarser mesh of k-points may change the gradient by up to a quarter, or by 0.04 × 10²¹ V/m² where it is small.", "Where the asymmetry is near 1, Vzz's sign and axis say little."]}, "run_times": {"this_property": ["r²SCAN single point with electric field gradients, 2 runs (10 atoms): 42 s (960 k-points) and 74 s (2,304 k-points) on 16 vCPUs (Intel Xeon).", "r²SCAN single point (10 atoms, 480 k-points): 24 s on 16 vCPUs (Intel Xeon).", "Together these used 37 vCPU-minutes."]}}